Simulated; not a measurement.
{"formula": "ScMn6Si6", "space_group": "P6/mmm", "property": "magnetocrystalline anisotropy and orbital moments", "method": {"name": "r²SCAN with spin–orbit coupling, in the projected form, by second variation, summed by tetrahedra, without the spins' canting", "program": "dft", "known_error": "On 20 ferromagnetic metals in our tests, given their measured structures and orders, it had the measured easy direction for 16 and the anisotropy constant within a factor of two for 10, but another order can reverse its sign. r²SCAN has no unique form for spins that can tilt. On 60 random magnets with small cells, in the DFT code but with smearing, older PAW data and coarser k-meshes, the spin–orbit part in its multicollinear form, which we trust less, differed from the projected form's by a median of 21%, and had the other sign for 6."}, "notes": ["The anisotropy is for 0 K, and includes the dipolar energy. We haven't tested the orbital moments against measurements.", "An element's sites are numbered as they come in the structure.", "The remaining notes are on the crystal's structure and ground state.", "r²SCAN can give a metal moments that are too large, or that the real one lacks, and can choose the wrong order."], "values": {"anisotropy_constant_MJ_per_m3": 0.28, "anisotropy_energy_meV_per_magnetic_atom": 0.049, "easy_axis": "c", "direction_is_clear_of_the_k_point_error": true, "orbital_moments_μB": {"spins along c": {"Mn": 0.021}, "spins along a": {"Mn": 0.015}}}, "structure": {"cell": {"a": 4.992, "c": 7.818}, "sites": [["Sc", "1a", 0, 0, 0], ["Mn", "6i", 0.5, 0, 0.2502], ["Si", "2c", "1/3", "2/3", 0], ["Si", "2d", "1/3", "2/3", 0.5], ["Si", "2e", 0, 0, 0.3452]], "relaxed_in": "r²SCAN", "starting_structure": "a calculated one, made by putting other elements into a structure from the Materials Project or the Crystallography Open Database and relaxing it with the learned potential PET-OMat"}, "ground_state": {"method": "r²SCAN", "program": "dft", "energy_above_hull_meV_per_atom": 2, "magnetic_order": "antiferromagnetic"}, "notes_on_the_results": {"notes": ["In the calculated order, spins are parallel out to 2.50 Å, and opposed in half of the Mn–Mn pairs at 3.91 Å and in none at 4.32 Å. The real crystal's pattern can be another.", "Spin–orbit coupling is added to the collinear state by second variation. In r²SCAN the spin moments within atomic spheres are Mn ±2.20, Si2 ±0.12, Si3 ±0.12 μB.", "The easy axis is c. Spins at right angles to it, along a, cost 0.049 meV per magnetic atom more, so K = 0.280 MJ/m³, to within about 0.006 from the k-points and how they are summed.", "In meV per magnetic atom, the energy along a less that along c is made of +0.140 from spin–orbit coupling in second variation with smearing, +0.002 from removing the smearing and −0.093 from the dipolar fields between the atoms (without a sample's shape). Half the change in each element's spin–orbit energy is Sc −0.002, Mn +0.141, Si +0.000. That splits what two elements cause together equally between them, and would add up to the first part if second order were exact.", "Orbital moments are means over a site's atoms, projected on orthogonalised (Löwdin) atomic orbitals, in second variation, and positive where parallel to the atom's spin.", "The dipolar part is summed over the spin density of the run without spin–orbit coupling. It leaves out each atom's field on itself, taking an atom to be all the points that lie nearest to it. With touching spheres as the atoms, it would be −0.092 meV per magnetic atom, in place of −0.093.", "In its projected form, r²SCAN sees the spin density only along the direction that is being tested, so a tilt of the spins away from that direction has no exchange field. Symmetry lets the spins cant when they lie along some of these directions. The projected form leaves out the energy of that canting, which can exceed the whole anisotropy, and reverse its sign.", "The finest k-mesh has 1,536 points. The directions' energies are summed on it by tetrahedra, which have no smearing but converge more slowly with the k-mesh. The density, the spin and orbital moments and the elements' shares have a Gaussian smearing of 0.1 eV. The PAW data and the cutoff, of 528 eV, are the defaults of the DFT code."]}, "run_times": {"this_property": ["r²SCAN single point (26 atoms, 192 k-points, spin-polarised): 33 s on 8 vCPUs (Intel Xeon).", "NumPy and SciPy, dipolar sum over the spin density: 17 s on 8 vCPUs (Intel Xeon).", "r²SCAN single point with force-theorem magnetic anisotropy, continued from the converged state (26 atoms, 192 k-points, 1,536-point k-mesh for the non-self-consistent bands, spin-polarised): 5.4 min on 8 vCPUs (Intel Xeon).", "Together these used 50 vCPU-minutes."]}}